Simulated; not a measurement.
{"formula": "AgAlTe2", "space_group": "I-42d", "property": "point defect", "of": {"defect": "Ag vacancy"}, "method": {"name": "r²SCAN+rVV10 supercell at one k-point, searched from several starting structures in PBEsol, corrected for its size, and set against HSE06's band edges", "program": "VASP 6.6.1, with our DFT code for the band edges and the permittivity, and pydefect 0.10.1 for the correction", "known_error": "This sort of defect wasn't checked systematically, but donors' levels deeper than 0.1 eV were 0.4 eV from measured ones on average, and anion vacancies' 0.6 eV; formation energies were 0.5 eV off for Schottky and Frenkel pairs, nearly all in halides, and a like calculation of neutral oxygen vacancies was 0.8 eV off."}, "notes": ["Charges from +1 to −1 were calculated, in a supercell of 48 atoms whose images lie 11.7 Å apart. There, at one mean-value k-point, away from Γ, VASP relaxed six defect structures with PBEsol, and then, with r²SCAN+rVV10, the best at each charge that the defect held. A relaxation stops, often at its first step in the second functional, once it is predicted to gain under 4 meV more in the first or 8 meV in the second, and that gain is counted. One that runs out of steps may have up to 50 meV left. The size correction (after Kumagai and Oba) uses a static permittivity of 9.3 to 9.4 by axis.", "The remaining notes are on the crystal's structure and ground state.", "r²SCAN+rVV10 puts Cu's and Ag's filled d levels too high, so such a compound's gap is typically 0.6 to 1.1 eV too narrow, and can close.", "With spin–orbit coupling a gap in r²SCAN+rVV10 is usually too narrow, so it needn't be nearer the real one than the gap without."], "structure": {"cell": {"a": 6.344, "c": 12.019}, "sites": [["Ag", "4a", 0, 0, 0], ["Al", "4b", 0, 0, 0.5], ["Te", "8d", 0.2706, 0.25, 0.125]], "relaxed_in": "r²SCAN+rVV10", "starting_structure": "a measured one from the Crystallography Open Database"}, "values": {"host_band_gap_eV": 2.12, "stable_charges": [0, -1], "transition_levels": [{"charges": "0/-1", "above_valence_band_eV": 0.07, "below_conduction_band_eV": 2.05, "kind": "shallow acceptor"}], "formation_energy_with_fermi_level_at_valence_band_top_eV": {"0": 0.68, "-1": 0.75}, "formation_energy_with_fermi_level_in_mid_gap_eV": -0.31, "growth_for_these_energies": {"favours_the_defect": "most", "chemical_potentials_from_elements_at_0_K_eV": {"Ag": -0.26}, "in_equilibrium_with": ["solid Al₂Te₃ from the Materials Project", "solid Al₂Te₅ from the Materials Project"]}, "opposite_growth": {"chemical_potentials_from_elements_at_0_K_eV": {"Ag": 0.0}, "in_equilibrium_with": ["elemental Ag"], "adds_to_formation_energy_eV": 0.26}}, "ground_state": {"method": "r²SCAN+rVV10", "program": "our DFT code", "energy_above_hull_meV_per_atom": 0, "magnetic_order": "none"}, "notes_on_the_results": {"notes": ["Aligned by the mean electrostatic potential, HSE06's valence-band top lies 0.31 eV below r²SCAN+rVV10's, and its conduction-band bottom 0.10 eV above r²SCAN+rVV10's, whose gap is 1.70 eV with the supercell's settings. These values leave out spin–orbit coupling, which narrows the ground state's gap by 0.16 eV. Unless it is said below, a deep level stays put while those edges move, so its depth changes by that edge's shift.", "The level (0/−1) is shallow: no deeper state of its hole was found by a search that began in PBEsol, and a hydrogen-like model with a calculated band mass of 0.44 free-electron masses binds it by roughly 0.068 eV.", "At a charge of −1, its 4 nearest Te (at first 2.78 Å away) move about 0.2 Å inwards.", "With the Fermi level less than 1.36 eV below the conduction-band bottom its energy is below zero, so it would form until it had pushed the Fermi level back."]}, "run_times": {"this_property": ["Our DFT code, r²SCAN single point, 2 runs (8 atoms): 4 s (36 k-points) and 7 s (147 k-points) on 4 vCPUs (AMD EPYC).", "Our DFT code, r²SCAN single point with band energies, 3 runs (8 atoms): from 6 s (36 k-points, bands at 3 k-points) to 15 s (36 k-points, bands at 49 k-points) on 4 vCPUs (AMD EPYC), summing to 27 s.", "Our DFT code, HSE06 single point with band energies (8 atoms, 75 k-points, bands at 4 k-points): 1.8 min on 16 vCPUs (AMD EPYC).", "Our DFT code, r²SCAN DFPT Γ-point phonons, permittivity and Born charges with their ground state (8 atoms, 75 k-points, 6×6×6 k-mesh for the density and further k-points of its own for the field's response): 60 s on 16 vCPUs (AMD EPYC).", "pydefect, finite-size charge corrections, 5 runs: 2 s each on 4 vCPUs (Intel Xeon), summing to 10 s.", "Its runs, timed or not, include those on the perfect crystal, and any on an element, but not those behind its hull of competing phases."]}}